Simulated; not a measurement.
{"formula": "LiTlInI3", "space_group": "P2_1/m", "property": "relaxed structure and formation energy", "method": {"name": "r²SCAN+rVV10", "program": "our DFT code"}, "notes": ["The values with spin–orbit coupling rest on a further run, with no atom moved. All the others leave it out. In our tests on six compounds, our DFT code and VASP differed by 0.01 eV per atom on average in the coupling's effect on the formation energy.", "The hull is built from a list of measured and predicted phases of these elements, in the same method. Most of those were relaxed by a learned potential and then loosely by DFT, which in a few left the potential's cell as it was.", "Without spin–orbit coupling, which lowers free atoms of Tl, Pb, Bi and Po, the cohesive energy is too high.", "A label such as I1 counts that element's sites, in the structure's order.", "The formation energy is relative to bcc Li, hcp Tl, fcc In and solid I₂.", "Our list of phases has no other structure of this formula, so none was compared.", "Without spin–orbit coupling, the gap in r²SCAN+rVV10 of a halide of Tl or Pb is typically about 10% too narrow.", "With spin–orbit coupling a gap in r²SCAN+rVV10 is usually too narrow, so it needn't be nearer the real one than the gap without."], "structure": {"cell": {"a": 10.054, "b": 4.628, "c": 10.349, "beta": 92.88}, "sites": [["Li", "2e", 0.0894, 0.25, 0.0925], ["Tl", "2e", 0.1434, 0.25, 0.694], ["In", "2e", 0.6257, 0.25, 0.6845], ["I", "2e", 0.1204, 0.25, 0.3566], ["I", "2e", 0.6198, 0.25, 0.3749], ["I", "2e", 0.8191, 0.25, 0.0196]], "relaxed_in": "r²SCAN+rVV10", "before_relaxation": {"source": "a calculated one from the Alexandria database", "space_group": "P2_1/m", "cell": {"a": 10.339, "b": 4.717, "c": 10.572, "beta": 97.64}, "sites": [["Li", "2e", 0.0851, 0.25, 0.0948], ["Tl", "2e", 0.1622, 0.25, 0.697], ["In", "2e", 0.6452, 0.25, 0.6623], ["I", "2e", 0.1052, 0.25, 0.3577], ["I", "2e", 0.6016, 0.25, 0.3455], ["I", "2e", 0.8198, 0.25, 0.0029]]}}, "values": {"formation_energy_eV_per_atom": -0.821, "energy_above_hull_meV_per_atom": 49, "cohesive_energy_eV_per_atom": 2.65, "band_gap_eV": 2.4, "gap_is_direct": false, "least_direct_gap_eV": 2.49, "density_g_per_cm3": 4.88, "volume_Å3_per_atom": 40.07, "magnetic_order": "none", "formation_energy_with_spin_orbit_eV_per_atom": -0.782, "band_gap_with_spin_orbit_eV": 2.16, "least_direct_gap_with_spin_orbit_eV": 2.3, "dimensions_of_bonding": 3, "is_polar": false, "nearest_neighbours_Å": {"Li–I": 2.74, "In–I": 3.2, "Tl–I": 3.42}, "neighbours": {"Li": "4 I (1 at 2.74, 2 at 2.77 and 1 at 2.78 Å) [LiI₄ tetrahedron, angles 103 to 114°]", "Tl": "7 I at 3.42 to 3.76 Å", "In": "5 I (1 at 3.20, 2 at 3.42 and 2 at 3.49 Å) [1 more I at 3.89 Å]", "I1": "1 Li at 2.74 Å, 2 In at 3.49 Å and 3 Tl (1 at 3.49 and 2 at 3.54 Å)", "I2": "3 In (1 at 3.20 and 2 at 3.42 Å) and 2 Tl at 3.42 Å", "I3": "3 Li (2 at 2.77 and 1 at 2.78 Å) and 2 Tl at 3.76 Å"}, "shortest_distances_of_other_pairs_Å": {"Li–Li": 3.45}, "lowest_mixture_of_other_formulas": [{"formula": "InI", "space_group": "Cmcm", "share_of_atoms": 0.333, "formation_energy_eV_per_atom": -0.522, "structure_is_from": "the Materials Project"}, {"formula": "LiI", "space_group": "Fm-3m", "share_of_atoms": 0.333, "formation_energy_eV_per_atom": -1.365, "structure_is_from": "the Materials Project"}, {"formula": "TlI", "space_group": "Cmcm", "share_of_atoms": 0.333, "formation_energy_eV_per_atom": -0.724, "structure_is_from": "the Materials Project"}], "energy_above_that_mixture_meV_per_atom": 49}, "notes_on_the_results": {"notes": ["DFT reaches this structure both by itself and after a learned potential has taken the relaxation's first steps. No distortion of lower symmetry was looked for, except any that an order of spins or orbitals brings, so the crystal may be unstable against one.", "Through its 4 I, Li shares edges with 2 Li and 3 Tl, and corners with 2 Li (Li–I–Li 114°), 3 Tl and 2 In. Through its 7 I, Tl shares faces with 2 Tl, edges with 3 Li, 2 Tl and 4 In, and corners with 3 Li and 4 In. Through its 5 I, In shares edges with 4 Tl and 4 In, and corners with 2 Li and 4 Tl.", "No moments survive from a start with parallel spins.", "The band gap is indirect, from the zone-boundary point k = (0, 0, 0.5) to a point near k = (0, 0.43, 0). The least direct gap lies at the zone-boundary point k = (0, 0, 0.5). Here k is in the reciprocal axes of the conventional cell."], "on_the_method": {"known_error": "On compounds with a large volume per atom in our tests, it missed measured formation enthalpies by 0.06 eV per atom and volumes by 1.7% on average. Its competing phases and elements may have used any of our builds. Put on one zero, their energies agreed within 0.13 meV per atom in nine of ten, but about one magnetic run in fifty ended in another state."}}, "run_times": {"relaxation_and_ground_state": ["The learned potential PET-MAD, first guess at the structure, which DFT may not use (12 atoms): 19 s on 4 vCPUs (Intel Xeon).", "Our DFT code, r²SCAN+rVV10 single point, 3 runs (12 atoms): from 10 s (12 k-points) to 17 s (24 k-points, spin-polarised) on 4 vCPUs (Intel Xeon), summing to 44 s.", "Our DFT code, r²SCAN+rVV10 relaxation, 2 runs (12 atoms): 13 s (24 k-points, 8 steps) and 14 s (84 k-points, 2 steps) on 16 vCPUs (Intel Xeon).", "Our DFT code, r²SCAN+rVV10 relaxation, 2 runs (12 atoms, 12 k-points): 20 s (4 steps) and 27 s (6 steps) on 4 vCPUs (Intel Xeon).", "Our DFT code, r²SCAN+rVV10 single point with band energies, 2 runs (12 atoms, 24 k-points): 9 s (bands at 24 k-points) and 20 s (bands at 73 k-points) on 16 vCPUs (Intel Xeon).", "Our DFT code, r²SCAN+rVV10+SOC single point with band energies, 2 runs (12 atoms, 12 k-points): 15 s (bands at 12 k-points) and 17 s (with a search for the band edges over many further k-points) on 16 vCPUs (Intel Xeon).", "Together these used 31 vCPU-minutes."]}}